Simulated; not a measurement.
{"formula": "NiPd(BO3)2", "space_group": "R-3", "property": "magnetic ground state among collinear orders", "method": {"name": "r²SCAN+U (U = 2.4 eV on Ni)", "program": "dft", "known_error": "On oxides and halides with a U in our tests, it told rightly whether a magnet has a net moment or is an antiferromagnet in 158 of 184, missed measured ordered moments by 0.3 μB on average, and gave an order to 10 of 11 that really have none. Its competing phases and elements may have used one too. Put on one zero, their energies agreed within 0.13 meV per atom in nine of ten, but about one magnetic run in fifty ended in another state."}, "notes": ["The moments are spins alone, and a site's is that within a sphere whose radius is about 0.4 of its atom's shortest bond.", "In our tests on oxides of divalent Mn or Ni, the gap in r²SCAN with a U was mostly too narrow, by up to 1.8 eV.", "The nearest spins form triangles, whose three spins can't all be opposed. So a non-collinear order, which this search leaves out, may be lower."], "caution": "Some of these results are doubtful; see the notes after them.", "structure": {"cell": {"a": 4.63, "c": 14.526}, "sites": [["Ni", "3a", 0, 0, 0], ["Pd", "3b", 0, 0, 0.5], ["B", "6c", 0, 0, 0.2454], ["O", "18f", 0.003, 0.298, 0.2477]], "relaxed_in": "r²SCAN+U (U = 2.4 eV on Ni)", "starting_structure": "a guess, made by putting other elements into another crystal's structure, and relaxing or resizing it with learned potentials"}, "values": {"magnetic_order": "antiferromagnetic", "kind_of_order_is_decided_in_this_method": true, "net_moment_μB_per_formula_unit": 0.0, "site_moments_μB": {"Ni": [1.71, -1.71]}, "list_of_orders": [{"order": "the ground state's order (spins opposed in 2/3 of the Ni–Ni pairs at 4.63 Å and 1/3 at 5.53 Å)", "energy_meV_per_magnetic_atom": -2.0}, {"order": "spins opposed in 2/3 of the Ni–Ni pairs at 4.63 Å and 2/3 at 5.53 Å", "energy_meV_per_magnetic_atom": -1.7}, {"order": "spins opposed in none of the Ni–Ni pairs at 4.63 Å and all at 5.53 Å", "energy_meV_per_magnetic_atom": -0.5}, {"order": "parallel spins", "energy_meV_per_magnetic_atom": 0}]}, "ground_state": {"method": "r²SCAN+U", "program": "dft", "energy_above_hull_meV_per_atom": 0}, "notes_on_the_results": {"notes": ["By their coarse meshes of k-points, the list's energies can be several meV off.", "Spins are opposed in 2/3 of the Ni–Ni pairs at 4.63 Å and in 1/3 at 5.53 Å. The spins form alternating (101) layers, 3.9 Å apart.", "This is the lowest state found from five collinear starts. The list's distances and energies, per Ni, are from rougher runs with fewer k-points, on the structure relaxed from parallel spins. With the full k-points, and relaxed only where that promised a gain, this state lies 2.1 meV per Ni below parallel spins. Relaxing this order promised next to no gain, so its structure is the one to which the parallel start relaxed. The list leaves out the state without moments, which lies at +2284."]}}